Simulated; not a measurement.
{"formula": "YAlO3", "space_group": "Cmcm", "property": "band gap", "method": {"name": "HSE06, without phonons or spin–orbit coupling, but for the values that name the coupling", "program": "dft"}, "caution": "The crystal's structure or ground state is in some doubt; see the notes after the results.", "values": {"band_gap_eV": 5.74, "gap_type": "direct", "valence_top_at": "Γ", "conduction_bottom_at": "Γ", "least_direct_gap_eV": 5.74, "band_gap_with_spin_orbit_eV": 5.74}, "structure": {"cell": {"a": 11.502, "b": 6.621, "c": 10.081}, "sites": [["Y", "4a", 0, 0, 0], ["Y", "8e", 0.3309, 0, 0], ["Al", "4c", 0, 0.3917, 0.25], ["Al", "8g", 0.1353, 0.8013, 0.25], ["O", "4c", 0, 0.9286, 0.25], ["O", "8f", 0, 0.3135, 0.0836], ["O", "8g", 0.1293, 0.5346, 0.25], ["O", "16h", 0.1775, 0.156, 0.588]], "relaxed_in": "r²SCAN", "starting_structure": "a calculated one from the Materials Project"}, "ground_state": {"method": "r²SCAN", "program": "dft", "energy_above_hull_meV_per_atom": 76, "band_gap_eV": 4.73, "magnetic_order": "none"}, "notes_on_the_results": {"notes": ["Spin–orbit coupling doesn't change the gap in r²SCAN on this structure, and so is taken not to change HSE06's.", "The remaining notes are on the crystal's structure and ground state.", "The crystal lies 76 meV per atom above another structure of this formula, one from the Materials Project in space group Pnma."], "on_the_method": {"known_error": "In our tests on crystals other than halides to which it gave 4 to 6 eV, HSE06 missed 14 measured band gaps by 0.4 eV on average, nearly always too narrow, and 28 edges of absorption by as much, either way."}}, "run_times": {"this_property": ["HSE06 single point with band energies (30 atoms, 18 k-points, bands at 4 k-points): 35 s on 16 vCPUs (AMD EPYC).", "r²SCAN+SOC single point with band energies (30 atoms, 24 k-points, with a search for the band edges over many further k-points): 26 s on 16 vCPUs (AMD EPYC).", "Together these used 16 vCPU-minutes.", "Of these, the runs added for a study of the band edges with spin–orbit coupling (methods run: r²SCAN+SOC) used 6.9 vCPU-minutes.", "A calculation may also rest on runs that weren't added for it."]}}